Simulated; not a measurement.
{"step": "CHCHCHCHCHCH* → 2 CHCHCH*", "face": "Ir(100)", "about": "Part of a network of reactions for the thermal atomic layer deposition of Ir on itself. The slab was cut from the crystal at rev-vdW-DF2's lattice (a = 3.859 Å), and is 7.7 Å thick, with its lowest 60% of atoms held. In rev-vdW-DF2 its surface energy is 22% above that of the lowest face that was tried, (111). In rev-vdW-DF2's tests of this slab with Cl, CO and an adatom, a finer k-mesh than the energies' moved an energy of adsorption by up to 0.009 eV (0.5%), a wider cell (where the site was the same) by 0.02 eV (0.9%), and more held layers by 0.06 eV (3.3%), where the percentages are of those energies' mean size. This face is as it was cut. A real clean Ir(100) takes on a denser, nearly hexagonal top layer, which many adsorbates undo, and which wasn't calculated.", "method": "Plane-wave PAW DFT in our DFT code. rev-vdW-DF2 made the structures and vibrations, from starts that learned potentials proposed, and r²SCAN+rVV10, optB88-vdW and RPBE are single points on those structures. optB88-vdW is close kin to rev-vdW-DF2, so their agreement shows little, and RPBE has no dispersion, so it binds large fragments too weakly. A star marks what is adsorbed. Each fragment is alone in its cell on a clean face, where a film that grows is crowded and rough. Energies are electronic, with no zero-point energy unless they say so. The slab is Ir80, with its lowest 48 atoms held, in a cell of 1.19 nm² by 25 Å, with a dipole correction. Its k-mesh is 2×2 shifted for structures and 3×3 shifted for energies, which are extrapolated from a Gaussian smearing of 0.2 eV. Each energy had a search for lower electronic states. rev-vdW-DF2's also tested for a magnet, and the other methods have spin only where it found one. Wavenumbers are with the slab held still, so by the reduced mass the stretch of a bond to one of its atoms is too low, by up to about half where that atom is much the lighter. Reactants and products are each at their lowest found, and apart, from runs that aren't among those timed here. Atoms count as bonded within 1.22 times the sum of their covalent radii plus 0.1 Å, and hollows of different stacking aren't told apart.", "search": "The learned potential PET-MAD began 18 scans and 40 guesses with the bonds half made, and refined the lowest, which it also tried at 24 other places. Another learned potential climbed from 32 copies of the lowest tops. DFT tried 3 of the lowest paths, and a lower one may exist. Moves between sites and conformers are taken to be faster than the step. One calculator jumped between all these structures, which is the likely cause of any warning on its trajectory's energy.", "known_errors": ["Against 15 barriers of small molecules on Ru, Rh, Ir and NiAl, derived from measurements (three are those of functionals that match molecular beams, one of them RPBE), the mean absolute error was 0.41 eV (46% of the mean size) in rev-vdW-DF2, 0.50 (55%) in r²SCAN+rVV10, 0.35 (39%) in optB88-vdW and 0.16 (18%) in RPBE. On average rev-vdW-DF2 put the 7 from the gas 0.56 eV (77%) too low, the 5 splittings on the surface 0.29 eV (31%) too low and the 3 recombinations 0.28 eV (22%) too high. In rev-vdW-DF2, 29 differences between them of over 0.2 eV (0.87 on average) were 58% off, and 86% had the right sign. So rev-vdW-DF2 missed our pass mark (0.2 eV and 25%, with differences under 50% off and 85% right in sign). RPBE met it. Trends between faces are barely tested. No measured case had a halogen, a precursor or a large ligand, or was on Mo or a silicide.", "A random 162 steps were searched again on PET-MAD alone, about three times as hard and from another seed. In rev-vdW-DF2 its top was over 0.1 eV lower (about 14% of a typical barrier) in 24, and that much higher in 11. Only 10 of the lower ones were converged saddles that lead to the products, and those were at most 0.5 eV lower.", "As a test of the program alone, VASP made r²SCAN+rVV10 single points on the same structures for 1099 steps of smaller fragments without spin. Its barriers differed from our DFT code's by a mean 0.004 eV (0.6% of their mean size), and by at most 0.03."], "outcome": "The top is a saddle that was converged on DFT's forces, with a negative curvature along its mode. DFT relaxations from its two sides gave the structures before and after it. Those could stop at 0.05 eV/Å, so either may be a shelf and no true minimum.", "top_above_the_reactants_eV": {"rev-vdW-DF2": 1.3, "r²SCAN+rVV10": 1.37, "optB88-vdW": 1.31, "RPBE": 1.31, "range": "0.07 eV, 5% of their mean size (0.07 eV without RPBE)"}, "reaction_energy_eV": {"rev-vdW-DF2": -0.35, "r²SCAN+rVV10": -0.45, "optB88-vdW": -0.34, "RPBE": -0.39, "range": "0.11 eV, 29% of their mean size (0.11 eV without RPBE)", "signs": "agree"}, "rates": {"about": "By transition-state theory, at kT/h over the highest in free energy of the top and the two sides, with no tunnelling, diffusion or count of equivalent paths. Where two fragments meet, a constant is per site, and is to be multiplied by both coverages. The adsorbate's atoms vibrate harmonically on a rigid slab, with imaginary modes and those under 50 cm⁻¹ raised to that, which understates the entropy of what is loosely bound.", "°C": [200, 300, 400], "forward": {"rev-vdW-DF2_zero_point_change_to_the_top_eV": -0.09, "rev-vdW-DF2_prefactor_over_the_top_at_300_°C_per_s": "2.7e+13", "log10_rate_constant_per_s": {"rev-vdW-DF2": [0.5, 2.8, 4.5], "r²SCAN+rVV10": [-0.2, 2.2, 4.0], "optB88-vdW": [0.4, 2.7, 4.4], "RPBE": [0.3, 2.7, 4.4], "range": [0.7, 0.6, 0.5], "range_without_RPBE": [0.7, 0.6, 0.5]}}, "backward": {"rev-vdW-DF2_zero_point_change_to_the_top_eV": -0.02, "rev-vdW-DF2_prefactor_over_the_top_at_300_°C_per_s": "1.0e+13", "log10_rate_constant_per_s": {"rev-vdW-DF2": [-4.4, -1.3, 0.8], "r²SCAN+rVV10": [-6.1, -2.8, -0.4], "optB88-vdW": [-4.4, -1.3, 0.8], "RPBE": [-4.9, -1.8, 0.4], "range": [1.7, 1.5, 1.2], "range_without_RPBE": [1.7, 1.5, 1.2]}}}, "in_rev-vdW-DF2": {"apart": {"CHCHCHCHCHCH*": "C to 2 Ir (×2); C to 1 Ir (×4)", "CHCHCH*": "C to 2 Ir (×2)"}, "along_the_path": {"before": {"eV_against_the_top_on_the_structures_mesh": -0.73, "parting_C5–C7_Å": 1.44, "bonded": "C to 2 Ir (×2); C to 1 Ir (×4)"}, "top": {"eV_against_the_top_on_the_structures_mesh": 0.0, "parting_C5–C7_Å": 1.84, "bonded": "C to 2 Ir (×3); C to 1 Ir (×2)"}, "after": {"eV_against_the_top_on_the_structures_mesh": -1.54, "parting_C5–C7_Å": 2.97, "bonded": "C to 2 Ir (×4)"}}, "at_the_top": {"bonds_to_the_slab_Å": {"C1–Ir(s)": [2.06, 2.16], "C5–Ir(s)": [2.04], "C7–Ir(s)": [2.12, 2.31], "C9–Ir(s)": [2.43], "C11–Ir(s)": [2.08, 2.1]}, "own_bonds_Å": {"C1–C3": 1.44, "C3–C5": 1.41, "C5–C7": 1.84, "C7–C9": 1.43, "C9–C11": 1.46}, "bader_charge_e": -0.56, "bader_charges_e": {"C1": -0.26, "C3": -0.03, "C5": -0.14, "C7": -0.21, "C9": -0.06, "C11": -0.26}, "work_function_eV": {"clean": 5.81, "with_it": 4.8}, "d_band_centre_of_the_bonded_atoms_when_clean_eV": -2.02, "largest_move_of_a_slab_atom_Å": 0.11, "wavenumbers_cm-1": "521i 109 148 188 271 319 353 370 480 498 539 556 643 700 742 756 806 837 890 920 951 986 1085 1108 1164 1182 1216 1246 1335 1363 2982 2991 2999 3012 3048 3060", "structure_Å": "C1 0.00 0.00 1.66; H2 0.86 0.15 2.33; C3 -1.28 0.15 2.30; H4 -1.33 0.78 3.20; C5 -2.45 -0.56 1.95; H6 -3.37 -0.36 2.50; C7 -2.42 -2.40 1.76; H8 -1.50 -2.69 2.27; C9 -3.64 -3.09 2.05; H10 -3.62 -3.83 2.86; C11 -4.96 -2.65 1.61; H12 -5.76 -2.71 2.37; Ir(s) 0.24 -1.26 0.05; Ir(s) 0.21 1.46 0.08; Ir(s) -2.52 -1.20 0.01; Ir(s) -2.51 -4.02 0.11; Ir(s) -5.28 -4.02 0.05; Ir(s) -5.25 -1.29 0.07"}}, "run_times": ["a search for a fragment's poses with the learned potential PET-MAD (92 atoms): 686 s on 16 vCPUs (Intel Xeon).", "a search for a step's saddles with the learned potential PET-MAD (92 atoms): 488 s on 16 vCPUs (AMD EPYC).", "rev-vdW-DF2 search for a saddle and its ends in our DFT code, with the learned potential PET-MAD choosing the steps, 2 runs (92 atoms): 641 to 2,680 s each on 16 vCPUs (Intel Xeon).", "rev-vdW-DF2 relaxation of a slab in our DFT code (80 atoms): 58 s on 16 vCPUs (Intel Xeon).", "rev-vdW-DF2 single point on a slab in our DFT code, with a search for lower electronic states, 3 runs (80 to 92 atoms): 29 to 641 s each on 16 vCPUs (AMD EPYC, Intel Xeon).", "r²SCAN+rVV10 single point on a slab in our DFT code, with a search for lower electronic states, 2 runs (80 to 92 atoms): 193 to 327 s each on 16 vCPUs (AMD EPYC).", "optB88-vdW single point on a slab in our DFT code, with a search for lower electronic states, 2 runs (80 to 92 atoms): 49 to 81 s each on 16 vCPUs (AMD EPYC).", "RPBE single point on a slab in our DFT code, with a search for lower electronic states, 2 runs (80 to 92 atoms): 56 to 132 s each on 16 vCPUs (AMD EPYC, Intel Xeon).", "searches for saddles and their ends with a learned potential, and not DFT (92 atoms): 13 s on one shared H100.", "rev-vdW-DF2 force constants of an adsorbate by finite differences in our DFT code, 2 runs (92 atoms): 1,360 to 1,455 s each on 16 vCPUs (AMD EPYC)."]}